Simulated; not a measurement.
{"material": "Zr on AlGaAs₂(110)", "family": "semiconductors under one contact", "design": {"semiconductor": "AlGaAs2", "face": "(110)", "contact": "Zr"}, "name": "Zr on AlGaAs₂(110)", "semiconductor": "AlGaAs2", "semiconductor_face": "(110)", "contact": "Zr", "contact_structure": "hcp", "contact_space_group": "P6_3/mmc", "spin": "none, so any magnetic order is left out", "terminating_element": null, "segregated_element": null, "method": "Periodic cells of alternating semiconductor and contact, each with two interfaces and its own orientation of the contact, which takes the strain. The learned potential PET-MAD chose each cell's endings and arrangement. Our DFT code then relaxed all but the semiconductor's middle in r²SCAN (PAW, 480 eV). A barrier joins r²SCAN's Fermi level to the bulk's HSE06 band edges through the electrostatic potential in that middle, with spin–orbit coupling in the valence edge. It and the interface energy are means of the cell's two interfaces. The interface energy is against the bulk semiconductor and the strained contact, whose strain energy is the learned potential's, at the chemical potentials given, which are in the middle of any range that is left free, and against the pure element for any added atoms. That with no reservoir has each cell at the potentials that favour it least, of those that the two crystals allow with the difference between the two mixed elements held as given. A relaxation has settled once its forces are under 0.12 eV/Å and the next step promises under 0.03 eV, or once they are under 0.35 eV/Å and two steps have gained under 0.03 eV.", "check_against_measurements": {"summary": "The calculated electron barriers were compared with 84 published values, for cleanly laid metals and a few silicides on 16 semiconductors, and their difference between two semiconductors under one contact was 0.42 eV off (root mean square), or 0.38 eV without two partly finished cases. Diamond, SiC, GaN and ZnO were then set aside, as their barriers had been 0.6 to 1.2 eV off in separate checks of changing the contact, and on the other eleven it was 0.30 eV off, against 0.58 eV for predicting none, with barriers that were 0.16 eV too low on average, and nearly 0.4 eV on ZnS, ZnTe and CdTe. The difference between two contacts on one III–V crystal was worse than predicting none, and so was that between two nitrides or other such compounds on Si or Ge. On Ge, counting a later comparison, six of the seven contacts that were calculated under 0.35 eV measure 0.49 to 0.60. The ordered alloys, InAs, GaSb, AlSb, AlP, BP, BAs, BeTe, CdSe, the polar faces of CdS, compound contacts on any of these but Si and Ge, hole barriers, interface energies and the effect of changing the face are unchecked.", "properties": {"electron barrier": {"bar": "missed, with an error in a change of 0.42 eV, against a bar of 0.40 and 1.50 for predicting no change, once two partly finished cases are counted", "least_change_taken_as_resolved": "0.45 eV"}}, "failed": {"a barrier's change between two contacts on one III–V crystal": "an error in a change of 0.22 eV, against a bar of 0.40 and 0.17 for predicting no change", "a barrier's change between two nitrides or other such compounds on Si or Ge": "an error in a change of 0.36 eV, against a bar of 0.40 and 0.26 for predicting no change"}}, "notes": ["arsenic's chemical potential is against its layers as r²SCAN relaxed them, which lie much further apart than in grey arsenic", "every interface is clean and at 0 K; the search lets the outer 3 to 4 Å of each crystal mix, which for a reactive metal can take up most or all of the contact, as that may be only 11 Å thick", "the search is short and can miss the lowest arrangement, and the barriers have no image lowering or band bending", "the k-mesh is shifted to leave out the zone's centre, so states at a band's very edge aren't sampled; a negative barrier means that the Fermi level lies in the band, and its size is rough", "VASP supplied the band edges' small steps from the k-mesh to the true extrema, and the spin–orbit shift", "the two mixed elements' chemical potentials differ as the energies of formation of AlAs and GaAs do, or as nearly as the contact allows", "AlGaAs₂ is an ordered crystal, which stands for the alloy with equal parts", "a parent compound's calculated gap is 0.2 to 0.4 eV too narrow, so this crystal's is probably narrower than the real alloy's"], "caution": "Some of these results are doubtful; see the notes after them.", "electron_barrier_eV": 0.71, "hole_barrier_eV": 1.03, "hse06_band_gap_eV": 1.74, "interface_energy_J_per_m2": -0.96, "interface_energy_with_no_reservoir_J_per_m2": -0.88, "values_are": "means over the cells", "cells_without_a_result": 0, "barrier_standard_error_eV": 0.08, "barrier_standard_error_is": "from the 0.14 eV by which such a contact's cells usually scatter", "chemical_potentials_against_the_elements_eV": {"Al": -0.79, "Ga": -0.45, "As": -0.45, "Zr": 0.0}, "cells": [{"contact_face": "(0001)", "contact_strains_percent": [0.9, -1.0], "area_angstrom2": 91.0, "formula": "Al26As57Ga26Zr69", "electron_barrier_eV": 0.65, "hole_barrier_eV": 1.09, "interface_energy_J_per_m2": -1.04, "rough_electron_barriers_at_the_semiconductors_upper_and_lower_faces_from_the_field_in_its_middle_eV": [0.72, 0.57], "depth_of_the_deepest_atom_whose_bonding_differs_from_the_bulks_angstrom": 4.0, "k_mesh": [6, 2, 1], "largest_force_eV_per_angstrom": 0.065, "relaxation_settled": true, "thickest_mixed_layer_angstrom": 3.3, "contact_atoms": 69, "contact_atoms_over_3.6_angstrom_from_the_semiconductors": 31, "structure_from_the_learned_potential": {"lattice_angstrom": [[0.0, 5.667, 0.0], [-16.059, 0.0, 0.0], [-1.284, -1.322, 43.518]], "species": ["Zr", "Zr", "Zr", "Zr", "Zr", "Zr", "Zr", "Zr", "Zr", "Zr", "As", "As", "As", "Ga", "Zr", "Zr", "Zr", "Zr", "Zr", "Zr", "Zr", "As", "As", "Ga", "Zr", "Al", "Zr", "Al", "Al", "Al", "As", "As", "As", "As", "As", "As", "As", "As", "Ga", "Ga", "Ga", "Ga", "Al", "Al", "Al", "Al", "As", "As", "As", "As", "Ga", "As", "Ga", "As", "Ga", "As", "Ga", "As", "Al", "Al", "Al", "Al", "As", "As", "As", "As", "Ga", "As", "Ga", "As", "Ga", "As", "Ga", "As", "Al", "Al", "Al", "Al", "As", "As", "As", "As", "Ga", "As", "Ga", "As", "Ga", "As", "Ga", "As", "Al", "Al", "Al", "Al", "As", "As", "As", "As", "Ga", "As", "Ga", "As", "Ga", "As", "Ga", "As", "As", "Al", "As", "As", "Al", "As", "Al", "Al", "As", "As", "As", "Ga", "Ga", "Al", "Zr", "Zr", "Ga", "Ga", "As", "Zr", "Zr", "Zr", "Zr", "Zr", "Zr", "Zr", "Zr", "Al", "As", "As", "As", "As", "Zr", "Zr", "Zr", "Zr", "Zr", "Zr", "Zr", "Zr", "Zr", "Zr", "Zr", "Zr", "Zr", "Zr", "Zr", "Zr", "Zr", "Zr", "Zr", "Zr", "Zr", "Zr", "Zr", "Zr", "Zr", "Zr", "Zr", "Zr", "Zr", "Zr", "Zr", "Zr", "Zr", "Zr", "Zr", "Zr", "Zr", "Zr", "Zr", "Zr"], "cartesian_positions_angstrom": [[-2.682, 1.279, -17.935], [-0.94, 4.024, -17.838], [-7.307, 4.286, -17.715], [-13.976, 4.484, -17.528], [-5.789, 1.223, -17.738], [-9.051, 1.447, -17.488], [-4.151, 4.044, -17.649], [-12.268, 1.565, -17.405], [-10.584, 4.292, -17.291], [-15.465, 1.5, -16.93], [-2.222, 5.305, -15.738], [-8.497, 3.226, -15.505], [-10.731, 0.503, -15.315], [-13.401, 3.025, -15.299], [-5.851, 2.759, -15.25], [-2.284, 2.542, -15.234], [-15.871, 4.346, -14.796], [-4.779, 5.472, -14.788], [-8.137, 5.92, -14.561], [-13.234, 5.848, -14.452], [-10.808, 3.162, -14.204], [-15.81, 1.53, -14.12], [-4.046, 1.939, -13.359], [-6.416, 4.204, -12.954], [-2.033, 5.812, -12.934], [-6.39, 1.483, -12.633], [-13.948, 2.812, -12.558], [-11.434, 1.245, -12.337], [-8.948, 2.043, -12.256], [-1.96, 3.006, -12.209], [-12.103, 4.568, -12.135], [-8.725, 4.518, -12.146], [-15.974, 4.38, -11.963], [-4.112, 4.438, -11.963], [-13.945, 1.534, -10.116], [-1.977, 1.495, -10.134], [-6.125, 1.348, -10.132], [-10.023, 1.432, -9.991], [-15.955, 5.81, -9.987], [-8.122, 5.553, -9.939], [-4.032, 5.768, -9.939], [-12.07, 5.631, -9.86], [-6.017, 2.793, -8.088], [-14.075, 2.817, -8.034], [-1.979, 2.861, -8.047], [-10.042, 2.834, -7.992], [-16.044, 4.282, -8.054], [-4.009, 4.233, -8.036], [-8.025, 4.17, -7.976], [-12.054, 4.188, -7.958], [-12.044, 0.0, -6.022], [-14.051, 1.422, -6.022], [-8.029, 0.0, -6.022], [-10.037, 1.422, -6.022], [-4.015, 0.0, -6.022], [-6.022, 1.422, -6.022], [0.0, 0.0, -6.022], [-2.007, 1.422, -6.022], [-14.051, 2.833, -4.015], [-10.037, 2.833, -4.015], [-6.022, 2.833, -4.015], [-2.007, 2.833, -4.015], [-12.044, 4.245, -4.015], [-8.029, 4.245, -4.015], [-4.015, 4.245, -4.015], [0.0, 4.245, -4.015], [-12.044, 0.0, -2.007], [-14.051, 1.422, -2.007], [-8.029, 0.0, -2.007], [-10.037, 1.422, -2.007], [-4.015, 0.0, -2.007], [-6.022, 1.422, -2.007], [0.0, 0.0, -2.007], [-2.007, 1.422, -2.007], [-14.051, 2.833, 0.0], [-10.037, 2.833, 0.0], [-6.022, 2.833, 0.0], [-2.007, 2.833, 0.0], [-12.044, 4.245, 0.0], [-8.029, 4.245, 0.0], [-4.015, 4.245, 0.0], [0.0, 4.245, 0.0], [-12.044, 0.0, 2.007], [-14.051, 1.422, 2.007], [-8.029, 0.0, 2.007], [-10.037, 1.422, 2.007], [-4.015, 0.0, 2.007], [-6.022, 1.422, 2.007], [0.0, 0.0, 2.007], [-2.007, 1.422, 2.007], [-14.051, 2.833, 4.015], [-10.037, 2.833, 4.015], [-6.022, 2.833, 4.015], [-2.007, 2.833, 4.015], [-12.044, 4.245, 4.015], [-8.029, 4.245, 4.015], [-4.015, 4.245, 4.015], [0.0, 4.245, 4.015], [-12.044, 0.0, 6.022], [-14.051, 1.422, 6.022], [-8.029, 0.0, 6.022], [-10.037, 1.422, 6.022], [-4.015, 0.0, 6.022], [-6.022, 1.422, 6.022], [0.0, 0.0, 6.022], [-2.007, 1.422, 6.022], [-0.044, 4.188, 7.963], [-5.969, 2.832, 7.936], [-11.971, 4.297, 8.096], [-7.944, 4.32, 8.126], [-9.93, 2.863, 7.987], [-4.014, 4.371, 8.091], [-14.072, 2.809, 8.022], [-2.112, 2.784, 8.086], [-9.589, 1.467, 9.964], [-5.877, 1.405, 9.923], [-13.38, 1.599, 10.194], [-11.497, 5.569, 10.34], [-13.668, 4.08, 10.354], [-3.06, 5.41, 10.279], [-0.483, 4.048, 10.612], [-5.768, 4.284, 10.481], [-8.623, 4.677, 10.636], [-2.869, 2.393, 10.478], [-16.04, 1.264, 10.686], [-11.248, 3.028, 11.574], [-7.755, 2.133, 11.746], [-14.119, 5.638, 12.511], [-4.664, 1.061, 12.357], [-14.406, 2.784, 12.781], [-10.012, 0.286, 12.834], [-3.131, 3.966, 12.69], [-1.513, 1.147, 12.832], [-7.238, 5.411, 13.183], [-5.697, 3.403, 13.243], [-0.544, 4.201, 13.415], [-12.209, 1.546, 13.741], [-9.428, 3.287, 13.663], [-11.966, 4.514, 14.86], [-7.249, 1.923, 15.049], [-3.911, 2.168, 15.291], [-15.106, 5.029, 15.586], [-2.251, 5.102, 15.514], [-5.457, 4.982, 15.487], [-0.66, 2.273, 15.577], [-10.418, 1.806, 15.826], [-8.791, 4.902, 15.729], [-13.63, 2.012, 15.93], [-5.555, 1.189, 17.889], [-3.875, 3.987, 18.012], [-8.698, 1.132, 18.195], [-7.121, 3.891, 17.993], [-11.983, 1.03, 18.321], [-10.454, 3.949, 18.137], [-15.265, 1.111, 18.32], [-13.563, 4.029, 18.211], [-2.363, 1.198, 18.044], [-0.646, 3.983, 18.128], [-5.538, 4.942, 20.514], [-3.982, 2.081, 20.518], [-8.762, 4.89, 20.68], [-7.132, 2.083, 20.59], [-11.951, 4.939, 20.82], [-10.376, 2.115, 20.815], [-15.16, 4.978, 20.851], [-13.602, 2.138, 20.895], [-2.306, 4.914, 20.59], [-0.74, 2.142, 20.771], [-5.586, 1.039, 23.125], [-3.942, 3.823, 23.132], [-8.772, 1.048, 23.333], [-7.1, 3.882, 23.161], [-11.991, 1.168, 23.524], [-10.363, 3.952, 23.44], [-15.315, 1.161, 23.634], [-13.531, 4.0, 23.522], [-2.403, 1.048, 23.086], [-0.732, 4.064, 23.398]]}, "structure_relaxed_in_r2scan": {"lattice_angstrom": [[0.0, 5.667, 0.0], [-16.059, 0.0, 0.0], [-1.248, -1.274, 43.478]], "species": ["Zr", "Zr", "Zr", "Zr", "Zr", "Zr", "Zr", "Zr", "Zr", "Zr", "As", "As", "As", "Ga", "Zr", "Zr", "Zr", "Zr", "Zr", "Zr", "Zr", "As", "As", "Ga", "Zr", "Al", "Zr", "Al", "Al", "Al", "As", "As", "As", "As", "As", "As", "As", "As", "Ga", "Ga", "Ga", "Ga", "Al", "Al", "Al", "Al", "As", "As", "As", "As", "Ga", "As", "Ga", "As", "Ga", "As", "Ga", "As", "Al", "Al", "Al", "Al", "As", "As", "As", "As", "Ga", "As", "Ga", "As", "Ga", "As", "Ga", "As", "Al", "Al", "Al", "Al", "As", "As", "As", "As", "Ga", "As", "Ga", "As", "Ga", "As", "Ga", "As", "Al", "Al", "Al", "Al", "As", "As", "As", "As", "Ga", "As", "Ga", "As", "Ga", "As", "Ga", "As", "As", "Al", "As", "As", "Al", "As", "Al", "Al", "As", "As", "As", "Ga", "Ga", "Al", "Zr", "Zr", "Ga", "Ga", "As", "Zr", "Zr", "Zr", "Zr", "Zr", "Zr", "Zr", "Zr", "Al", "As", "As", "As", "As", "Zr", "Zr", "Zr", "Zr", "Zr", "Zr", "Zr", "Zr", "Zr", "Zr", "Zr", "Zr", "Zr", "Zr", "Zr", "Zr", "Zr", "Zr", "Zr", "Zr", "Zr", "Zr", "Zr", "Zr", "Zr", "Zr", "Zr", "Zr", "Zr", "Zr", "Zr", "Zr", "Zr", "Zr", "Zr", "Zr", "Zr", "Zr", "Zr", "Zr"], "cartesian_positions_angstrom": [[-2.594, 1.37, -17.976], [-0.879, 3.986, -17.861], [-7.275, 4.409, -17.639], [-13.956, 4.509, -17.522], [-5.686, 1.295, -17.792], [-9.07, 1.485, -17.489], [-4.132, 4.122, -17.697], [-12.288, 1.534, -17.423], [-10.616, 4.291, -17.341], [-15.503, 1.463, -16.861], [-2.136, 5.364, -15.8], [-8.411, 3.155, -15.445], [-10.686, 0.5, -15.349], [-13.37, 3.033, -15.289], [-5.748, 2.72, -15.24], [-2.255, 2.595, -15.212], [-15.853, 4.324, -14.693], [-4.749, 5.438, -14.761], [-8.055, 5.882, -14.536], [-13.172, 5.828, -14.456], [-10.763, 3.115, -14.251], [-15.773, 1.495, -14.092], [-3.998, 1.896, -13.377], [-6.39, 4.148, -12.941], [-1.968, 5.833, -12.984], [-6.368, 1.497, -12.626], [-13.962, 2.81, -12.524], [-11.491, 1.338, -12.277], [-8.959, 2.001, -12.282], [-2.023, 3.033, -12.158], [-12.076, 4.59, -12.174], [-8.723, 4.499, -12.178], [-15.992, 4.317, -11.887], [-4.098, 4.435, -11.919], [-13.941, 1.5, -10.082], [-1.994, 1.522, -10.122], [-6.14, 1.364, -10.122], [-10.038, 1.416, -9.996], [-15.987, 5.824, -9.984], [-8.122, 5.529, -9.973], [-4.044, 5.787, -9.94], [-12.076, 5.594, -9.872], [-6.028, 2.798, -8.095], [-14.077, 2.822, -8.035], [-1.989, 2.878, -8.042], [-10.034, 2.826, -8.007], [-16.05, 4.292, -8.043], [-4.02, 4.245, -8.028], [-8.03, 4.182, -7.972], [-12.048, 4.178, -7.943], [-12.044, 0.0, -6.022], [-14.051, 1.422, -6.022], [-8.029, 0.0, -6.022], [-10.037, 1.422, -6.022], [-4.015, 0.0, -6.022], [-6.022, 1.422, -6.022], [0.0, 0.0, -6.022], [-2.007, 1.422, -6.022], [-14.051, 2.833, -4.015], [-10.037, 2.833, -4.015], [-6.022, 2.833, -4.015], [-2.007, 2.833, -4.015], [-12.044, 4.245, -4.015], [-8.029, 4.245, -4.015], [-4.015, 4.245, -4.015], [0.0, 4.245, -4.015], [-12.044, 0.0, -2.007], [-14.051, 1.422, -2.007], [-8.029, 0.0, -2.007], [-10.037, 1.422, -2.007], [-4.015, 0.0, -2.007], [-6.022, 1.422, -2.007], [0.0, 0.0, -2.007], [-2.007, 1.422, -2.007], [-14.051, 2.833, 0.0], [-10.037, 2.833, 0.0], [-6.022, 2.833, 0.0], [-2.007, 2.833, 0.0], [-12.044, 4.245, 0.0], [-8.029, 4.245, 0.0], [-4.015, 4.245, 0.0], [0.0, 4.245, 0.0], [-12.044, 0.0, 2.007], [-14.051, 1.422, 2.007], [-8.029, 0.0, 2.007], [-10.037, 1.422, 2.007], [-4.015, 0.0, 2.007], [-6.022, 1.422, 2.007], [0.0, 0.0, 2.007], [-2.007, 1.422, 2.007], [-14.051, 2.833, 4.015], [-10.037, 2.833, 4.015], [-6.022, 2.833, 4.015], [-2.007, 2.833, 4.015], [-12.044, 4.245, 4.015], [-8.029, 4.245, 4.015], [-4.015, 4.245, 4.015], [0.0, 4.245, 4.015], [-12.044, 0.0, 6.022], [-14.051, 1.422, 6.022], [-8.029, 0.0, 6.022], [-10.037, 1.422, 6.022], [-4.015, 0.0, 6.022], [-6.022, 1.422, 6.022], [0.0, 0.0, 6.022], [-2.007, 1.422, 6.022], [0.0, 4.161, 7.945], [-5.972, 2.831, 7.947], [-12.038, 4.274, 8.068], [-7.952, 4.314, 8.131], [-9.96, 2.903, 7.976], [-3.993, 4.399, 8.102], [-14.066, 2.736, 8.04], [-2.086, 2.807, 8.091], [-9.505, 1.52, 9.899], [-5.858, 1.415, 9.935], [-13.364, 1.611, 10.22], [-11.38, 5.633, 10.335], [-13.623, 4.294, 10.292], [-3.02, 5.426, 10.337], [-0.518, 4.03, 10.595], [-5.769, 4.269, 10.521], [-8.562, 4.687, 10.702], [-2.873, 2.394, 10.508], [-16.248, 1.228, 10.55], [-11.142, 3.061, 11.479], [-7.734, 2.067, 11.775], [-14.274, 5.716, 12.522], [-4.663, 1.057, 12.366], [-14.392, 2.837, 12.601], [-10.002, 0.339, 12.842], [-3.18, 3.958, 12.752], [-1.499, 1.139, 12.809], [-7.228, 5.328, 13.188], [-5.723, 3.33, 13.293], [-0.583, 4.142, 13.379], [-12.235, 1.618, 13.642], [-9.431, 3.289, 13.616], [-12.002, 4.502, 14.72], [-7.288, 1.853, 15.07], [-3.966, 2.081, 15.29], [-15.167, 5.034, 15.545], [-2.24, 5.115, 15.497], [-5.435, 4.961, 15.493], [-0.714, 2.261, 15.579], [-10.443, 1.747, 15.726], [-8.856, 4.869, 15.758], [-13.595, 1.932, 15.924], [-5.586, 1.166, 17.869], [-3.851, 3.962, 17.952], [-8.693, 1.186, 18.129], [-7.068, 3.822, 17.934], [-11.863, 0.887, 18.206], [-10.562, 3.767, 18.088], [-15.316, 1.05, 18.251], [-13.558, 4.11, 18.039], [-2.37, 1.204, 18.03], [-0.595, 3.928, 18.17], [-5.504, 4.867, 20.582], [-4.03, 2.084, 20.511], [-8.844, 4.889, 20.668], [-7.205, 1.971, 20.653], [-11.987, 4.86, 20.832], [-10.358, 2.062, 20.873], [-15.188, 4.97, 20.904], [-13.645, 2.104, 20.823], [-2.344, 4.771, 20.614], [-0.662, 2.114, 20.82], [-5.52, 1.119, 23.089], [-3.9, 3.882, 23.186], [-8.73, 1.081, 23.421], [-7.107, 3.959, 23.106], [-12.03, 1.208, 23.446], [-10.342, 4.0, 23.462], [-15.325, 1.273, 23.659], [-13.487, 4.017, 23.453], [-2.395, 1.163, 22.916], [-0.72, 4.244, 23.5]]}}, {"contact_face": "(10-11)", "contact_strains_percent": [-1.0, -3.5], "area_angstrom2": 91.0, "formula": "Al28As60Ga31Zr63", "electron_barrier_eV": 0.62, "hole_barrier_eV": 1.12, "interface_energy_J_per_m2": -0.94, "k_mesh": [4, 4, 1], "largest_force_eV_per_angstrom": 0.041, "relaxation_settled": true, "thickest_mixed_layer_angstrom": 4.1, "contact_atoms": 63, "contact_atoms_over_3.6_angstrom_from_the_semiconductors": 25, "structure_from_the_learned_potential": {"lattice_angstrom": [[8.029, 5.667, 0.0], [-8.029, 5.667, 0.0], [1.762, -3.984, 44.799]], "species": ["Zr", "Zr", "Zr", "Zr", "Zr", "Zr", "Zr", "Zr", "Zr", "Zr", "As", "Zr", "Zr", "Zr", "Zr", "As", "As", "Zr", "Zr", "Zr", "Zr", "Ga", "As", "Ga", "Zr", "Ga", "Zr", "Ga", "Zr", "Al", "Zr", "As", "Al", "As", "Al", "Al", "As", "As", "As", "As", "Ga", "As", "As", "Ga", "Ga", "Ga", "Al", "Al", "Al", "Al", "As", "As", "As", "As", "Ga", "As", "Ga", "As", "Ga", "As", "Ga", "As", "Al", "Al", "Al", "Al", "As", "As", "As", "As", "Ga", "As", "Ga", "As", "Ga", "As", "Ga", "As", "Al", "Al", "Al", "Al", "As", "As", "As", "As", "Ga", "As", "Ga", "As", "Ga", "As", "Ga", "As", "Al", "Al", "Al", "Al", "As", "As", "As", "As", "Ga", "As", "Ga", "As", "Ga", "As", "Ga", "As", "As", "As", "As", "As", "Al", "Al", "Al", "Al", "Ga", "Ga", "Ga", "As", "Ga", "As", "As", "As", "As", "Al", "As", "Al", "As", "As", "Zr", "Al", "Zr", "Al", "Zr", "As", "Ga", "Zr", "As", "Zr", "Zr", "Zr", "Zr", "Ga", "Zr", "Zr", "Zr", "As", "As", "Ga", "Zr", "Zr", "Zr", "Zr", "Zr", "Zr", "Zr", "Zr", "Zr", "Zr", "Zr", "Zr", "Zr", "Zr", "Zr", "Zr", "Zr", "Zr", "Zr", "Zr", "Zr", "Zr", "Zr", "Zr", "Zr", "Zr", "Zr", "Zr", "Zr", "Zr"], "cartesian_positions_angstrom": [[6.288, 6.437, -19.404], [-3.514, 6.277, -19.225], [2.937, 6.349, -19.144], [-6.674, 6.226, -19.163], [-0.124, 6.474, -19.032], [1.227, 3.514, -18.914], [4.299, 3.704, -18.898], [2.723, 9.312, -18.585], [-2.162, 3.649, -18.411], [-0.635, 9.523, -18.186], [-0.217, 4.743, -16.885], [4.926, 6.51, -16.804], [-1.912, 6.922, -16.585], [-4.957, 7.176, -16.525], [-0.109, 1.747, -16.51], [1.325, 10.561, -16.435], [-2.917, 9.458, -16.398], [2.397, 4.683, -16.248], [1.152, 7.644, -16.056], [-4.145, 3.822, -15.626], [-0.804, 9.96, -14.74], [3.438, 6.797, -14.524], [1.467, 2.791, -14.478], [6.022, 7.29, -14.416], [-0.99, 4.364, -14.36], [-3.243, 6.17, -14.253], [4.137, 3.219, -14.013], [-0.708, 7.147, -13.954], [-6.024, 5.803, -13.849], [1.845, 8.526, -13.188], [1.674, 5.58, -12.866], [-3.932, 4.429, -12.436], [-2.199, 2.637, -12.146], [0.183, 10.255, -12.162], [-1.763, 8.673, -12.105], [1.941, 2.624, -11.897], [-0.124, 3.988, -11.718], [3.9, 4.206, -11.666], [1.992, 7.181, -10.352], [-1.946, 7.176, -10.113], [-3.905, 5.665, -10.141], [5.968, 7.07, -10.029], [-5.971, 6.972, -9.899], [-0.01, 11.356, -9.965], [0.016, 5.727, -9.961], [3.919, 5.764, -9.808], [2.001, 8.456, -8.141], [-2.019, 8.482, -8.03], [-1.996, 2.842, -8.024], [2.01, 2.842, -7.983], [-4.0, 4.229, -8.117], [-0.012, 9.872, -8.033], [0.014, 4.253, -8.009], [4.006, 4.225, -7.952], [-4.015, 5.667, -6.022], [2.007, 7.089, -6.022], [8.029, 5.667, -6.022], [-2.007, 7.089, -6.022], [0.0, 5.667, -6.022], [-2.007, 1.422, -6.022], [4.015, 5.667, -6.022], [2.007, 1.422, -6.022], [2.007, 8.5, -4.015], [-2.007, 8.5, -4.015], [-2.007, 2.833, -4.015], [2.007, 2.833, -4.015], [-4.015, 4.245, -4.015], [0.0, 9.911, -4.015], [0.0, 4.245, -4.015], [4.015, 4.245, -4.015], [-4.015, 5.667, -2.007], [2.007, 7.089, -2.007], [8.029, 5.667, -2.007], [-2.007, 7.089, -2.007], [0.0, 5.667, -2.007], [-2.007, 1.422, -2.007], [4.015, 5.667, -2.007], [2.007, 1.422, -2.007], [2.007, 8.5, 0.0], [-2.007, 8.5, 0.0], [-2.007, 2.833, 0.0], [2.007, 2.833, 0.0], [-4.015, 4.245, 0.0], [0.0, 9.911, 0.0], [0.0, 4.245, 0.0], [4.015, 4.245, 0.0], [-4.015, 5.667, 2.007], [2.007, 7.089, 2.007], [8.029, 5.667, 2.007], [-2.007, 7.089, 2.007], [0.0, 5.667, 2.007], [-2.007, 1.422, 2.007], [4.015, 5.667, 2.007], [2.007, 1.422, 2.007], [2.007, 8.5, 4.015], [-2.007, 8.5, 4.015], [-2.007, 2.833, 4.015], [2.007, 2.833, 4.015], [-4.015, 4.245, 4.015], [0.0, 9.911, 4.015], [0.0, 4.245, 4.015], [4.015, 4.245, 4.015], [-4.015, 5.667, 6.022], [2.007, 7.089, 6.022], [8.029, 5.667, 6.022], [-2.007, 7.089, 6.022], [0.0, 5.667, 6.022], [-2.007, 1.422, 6.022], [4.015, 5.667, 6.022], [2.007, 1.422, 6.022], [-0.001, 9.919, 7.991], [-4.011, 4.193, 7.983], [4.034, 4.218, 8.028], [-0.033, 4.203, 8.042], [1.985, 8.479, 8.015], [-2.001, 8.492, 8.025], [2.014, 2.846, 8.06], [-2.022, 2.76, 8.112], [-0.022, 11.539, 9.814], [-4.049, 5.636, 9.895], [4.122, 5.696, 9.944], [2.0, 6.948, 9.938], [-0.03, 5.535, 10.089], [-1.981, 7.099, 10.086], [-5.949, 7.196, 10.199], [6.013, 7.214, 10.293], [0.279, 10.066, 11.737], [2.08, 8.484, 11.785], [-3.856, 4.185, 11.945], [-1.754, 8.822, 11.926], [4.068, 4.368, 12.152], [0.05, 4.374, 12.205], [-3.941, 7.155, 12.416], [-6.686, 6.532, 12.702], [4.524, 7.117, 12.961], [-0.576, 2.271, 13.485], [-2.006, 4.683, 13.891], [1.989, 7.213, 13.927], [-4.956, 5.169, 14.051], [1.956, 4.378, 14.058], [-1.679, 7.445, 14.042], [0.38, 9.422, 14.378], [5.232, 4.259, 14.651], [-6.55, 6.851, 15.573], [5.696, 7.543, 15.724], [-0.109, 3.582, 15.778], [3.02, 8.91, 15.922], [0.146, 6.478, 15.896], [-3.316, 6.421, 16.036], [7.186, 5.418, 16.102], [3.351, 3.098, 16.139], [3.275, 6.092, 16.198], [1.57, 4.277, 17.888], [-1.737, 4.345, 17.862], [5.134, 4.398, 17.883], [0.258, 9.68, 18.022], [-4.839, 4.585, 18.302], [-0.216, 1.568, 18.258], [1.682, 7.212, 18.463], [-4.913, 7.482, 18.59], [-1.61, 7.25, 18.598], [4.67, 7.41, 18.61], [-0.008, 5.476, 20.604], [-3.283, 5.53, 20.624], [3.193, 5.43, 20.528], [6.451, 5.522, 20.563], [-6.53, 5.577, 20.641], [-0.058, 8.534, 21.041], [-3.287, 8.606, 21.006], [3.069, 8.527, 21.002], [-1.624, 2.888, 20.965], [1.46, 2.895, 21.044], [1.585, 6.718, 23.149], [-1.692, 6.795, 23.045], [4.757, 6.735, 23.038], [-0.018, 1.135, 23.284], [-4.852, 6.786, 23.139], [1.523, 9.808, 23.45], [-1.759, 9.873, 23.559], [-3.3, 4.082, 23.42], [-0.109, 4.186, 23.646], [3.091, 4.171, 23.611]]}, "structure_relaxed_in_r2scan": {"lattice_angstrom": [[8.029, 5.667, 0.0], [-8.029, 5.667, 0.0], [1.834, -3.976, 44.83]], "species": ["Zr", "Zr", "Zr", "Zr", "Zr", "Zr", "Zr", "Zr", "Zr", "Zr", "As", "Zr", "Zr", "Zr", "Zr", "As", "As", "Zr", "Zr", "Zr", "Zr", "Ga", "As", "Ga", "Zr", "Ga", "Zr", "Ga", "Zr", "Al", "Zr", "As", "Al", "As", "Al", "Al", "As", "As", "As", "As", "Ga", "As", "As", "Ga", "Ga", "Ga", "Al", "Al", "Al", "Al", "As", "As", "As", "As", "Ga", "As", "Ga", "As", "Ga", "As", "Ga", "As", "Al", "Al", "Al", "Al", "As", "As", "As", "As", "Ga", "As", "Ga", "As", "Ga", "As", "Ga", "As", "Al", "Al", "Al", "Al", "As", "As", "As", "As", "Ga", "As", "Ga", "As", "Ga", "As", "Ga", "As", "Al", "Al", "Al", "Al", "As", "As", "As", "As", "Ga", "As", "Ga", "As", "Ga", "As", "Ga", "As", "As", "As", "As", "As", "Al", "Al", "Al", "Al", "Ga", "Ga", "Ga", "As", "Ga", "As", "As", "As", "As", "Al", "As", "Al", "As", "As", "Zr", "Al", "Zr", "Al", "Zr", "As", "Ga", "Zr", "As", "Zr", "Zr", "Zr", "Zr", "Ga", "Zr", "Zr", "Zr", "As", "As", "Ga", "Zr", "Zr", "Zr", "Zr", "Zr", "Zr", "Zr", "Zr", "Zr", "Zr", "Zr", "Zr", "Zr", "Zr", "Zr", "Zr", "Zr", "Zr", "Zr", "Zr", "Zr", "Zr", "Zr", "Zr", "Zr", "Zr", "Zr", "Zr", "Zr", "Zr"], "cartesian_positions_angstrom": [[6.214, 6.425, -19.484], [-3.576, 6.265, -19.248], [2.925, 6.315, -19.212], [-6.716, 6.244, -19.195], [-0.134, 6.488, -19.06], [1.178, 3.55, -18.958], [4.276, 3.711, -18.902], [2.694, 9.328, -18.672], [-2.202, 3.625, -18.43], [-0.69, 9.534, -18.169], [-0.245, 4.763, -16.922], [4.966, 6.496, -16.84], [-1.96, 6.901, -16.578], [-4.99, 7.183, -16.562], [-0.099, 1.795, -16.47], [1.298, 10.564, -16.514], [-2.917, 9.466, -16.378], [2.403, 4.711, -16.307], [1.063, 7.614, -15.939], [-4.13, 3.824, -15.74], [-0.804, 9.966, -14.752], [3.433, 6.856, -14.566], [1.505, 2.875, -14.553], [5.985, 7.31, -14.421], [-0.918, 4.371, -14.376], [-3.271, 6.068, -14.237], [4.142, 3.089, -14.023], [-0.862, 7.161, -13.928], [-6.066, 5.867, -13.948], [1.864, 8.574, -13.171], [1.761, 5.54, -12.868], [-3.994, 4.412, -12.379], [-2.201, 2.657, -12.156], [0.214, 10.35, -12.181], [-1.731, 8.733, -12.045], [2.044, 2.524, -11.93], [-0.063, 3.962, -11.737], [3.97, 4.234, -11.724], [1.987, 7.152, -10.33], [-1.944, 7.173, -10.104], [-3.937, 5.674, -10.152], [5.988, 7.089, -10.029], [-5.958, 7.017, -9.836], [0.023, 11.383, -9.957], [0.009, 5.702, -9.974], [3.947, 5.764, -9.838], [2.013, 8.463, -8.142], [-1.999, 8.484, -8.036], [-2.003, 2.847, -8.029], [2.02, 2.868, -7.963], [-4.0, 4.246, -8.097], [0.002, 9.883, -8.024], [0.008, 4.257, -7.997], [4.026, 4.236, -7.956], [-4.015, 5.667, -6.022], [2.007, 7.089, -6.022], [8.029, 5.667, -6.022], [-2.007, 7.089, -6.022], [0.0, 5.667, -6.022], [-2.007, 1.422, -6.022], [4.015, 5.667, -6.022], [2.007, 1.422, -6.022], [2.007, 8.5, -4.015], [-2.007, 8.5, -4.015], [-2.007, 2.833, -4.015], [2.007, 2.833, -4.015], [-4.015, 4.245, -4.015], [0.0, 9.911, -4.015], [0.0, 4.245, -4.015], [4.015, 4.245, -4.015], [-4.015, 5.667, -2.007], [2.007, 7.089, -2.007], [8.029, 5.667, -2.007], [-2.007, 7.089, -2.007], [0.0, 5.667, -2.007], [-2.007, 1.422, -2.007], [4.015, 5.667, -2.007], [2.007, 1.422, -2.007], [2.007, 8.5, 0.0], [-2.007, 8.5, 0.0], [-2.007, 2.833, 0.0], [2.007, 2.833, 0.0], [-4.015, 4.245, 0.0], [0.0, 9.911, 0.0], [0.0, 4.245, 0.0], [4.015, 4.245, 0.0], [-4.015, 5.667, 2.007], [2.007, 7.089, 2.007], [8.029, 5.667, 2.007], [-2.007, 7.089, 2.007], [0.0, 5.667, 2.007], [-2.007, 1.422, 2.007], [4.015, 5.667, 2.007], [2.007, 1.422, 2.007], [2.007, 8.5, 4.015], [-2.007, 8.5, 4.015], [-2.007, 2.833, 4.015], [2.007, 2.833, 4.015], [-4.015, 4.245, 4.015], [0.0, 9.911, 4.015], [0.0, 4.245, 4.015], [4.015, 4.245, 4.015], [-4.015, 5.667, 6.022], [2.007, 7.089, 6.022], [8.029, 5.667, 6.022], [-2.007, 7.089, 6.022], [0.0, 5.667, 6.022], [-2.007, 1.422, 6.022], [4.015, 5.667, 6.022], [2.007, 1.422, 6.022], [-0.004, 9.913, 7.982], [-4.01, 4.192, 7.971], [4.031, 4.225, 8.007], [-0.022, 4.209, 8.024], [1.988, 8.48, 8.024], [-2.011, 8.487, 8.04], [2.023, 2.84, 8.073], [-2.013, 2.761, 8.124], [-0.002, 11.558, 9.787], [-4.06, 5.654, 9.874], [4.126, 5.688, 9.953], [2.009, 6.959, 9.943], [-0.05, 5.548, 10.08], [-2.006, 7.12, 10.097], [-5.96, 7.214, 10.196], [6.013, 7.212, 10.287], [0.257, 10.026, 11.674], [2.112, 8.502, 11.804], [-3.85, 4.221, 11.945], [-1.804, 8.872, 11.957], [4.036, 4.368, 12.154], [0.028, 4.442, 12.232], [-3.992, 7.181, 12.405], [-6.745, 6.411, 12.775], [4.465, 7.048, 13.04], [-0.564, 2.302, 13.481], [-2.047, 4.703, 13.89], [1.939, 7.211, 13.932], [-4.955, 5.171, 14.099], [1.967, 4.38, 14.052], [-1.715, 7.451, 14.026], [0.36, 9.467, 14.367], [5.233, 4.273, 14.683], [-6.552, 6.88, 15.602], [5.706, 7.554, 15.726], [-0.131, 3.64, 15.758], [3.0, 8.863, 15.95], [0.12, 6.53, 15.923], [-3.301, 6.478, 16.061], [7.187, 5.423, 16.13], [3.345, 3.143, 16.176], [3.278, 6.087, 16.195], [1.547, 4.289, 17.9], [-1.755, 4.33, 17.902], [5.166, 4.388, 17.924], [0.252, 9.653, 18.021], [-4.863, 4.631, 18.249], [-0.211, 1.583, 18.303], [1.653, 7.222, 18.509], [-4.881, 7.481, 18.635], [-1.602, 7.265, 18.634], [4.622, 7.384, 18.589], [-0.023, 5.46, 20.611], [-3.256, 5.511, 20.614], [3.163, 5.432, 20.552], [6.452, 5.534, 20.591], [-6.483, 5.577, 20.647], [-0.043, 8.562, 21.087], [-3.246, 8.615, 20.986], [3.088, 8.532, 21.029], [-1.624, 2.866, 20.984], [1.464, 2.891, 21.023], [1.582, 6.689, 23.182], [-1.682, 6.793, 23.032], [4.757, 6.768, 23.099], [0.011, 1.133, 23.255], [-4.833, 6.829, 23.103], [1.578, 9.796, 23.459], [-1.754, 9.888, 23.573], [-3.287, 4.138, 23.433], [-0.106, 4.15, 23.645], [3.129, 4.191, 23.589]]}}, {"contact_face": "(0001)", "contact_strains_percent": [3.0, 1.0], "area_angstrom2": 113.8, "formula": "Al35As75Ga40Zr84", "electron_barrier_eV": 0.86, "hole_barrier_eV": 0.87, "interface_energy_J_per_m2": -0.9, "rough_electron_barriers_at_the_semiconductors_upper_and_lower_faces_from_the_field_in_its_middle_eV": [1.01, 0.72], "k_mesh": [4, 2, 1], "largest_force_eV_per_angstrom": 0.083, "relaxation_settled": true, "thickest_mixed_layer_angstrom": 3.9, "contact_atoms": 84, "contact_atoms_over_3.6_angstrom_from_the_semiconductors": 37, "structure_from_the_learned_potential": {"lattice_angstrom": [[-8.029, 5.667, 0.0], [-4.015, -11.333, 0.0], [-0.909, -2.977, 46.332]], "species": ["Zr", "Zr", "Zr", "Zr", "Zr", "Zr", "Zr", "Zr", "Zr", "Zr", "Zr", "Zr", "As", "As", "Ga", "As", "As", "As", "Zr", "Zr", "Zr", "Zr", "Zr", "Zr", "Zr", "Zr", "Zr", "Zr", "Ga", "Ga", "Ga", "Zr", "Al", "Zr", "Al", "As", "As", "Al", "As", "As", "Al", "As", "Al", "As", "As", "Ga", "Ga", "As", "As", "As", "Ga", "Ga", "Ga", "Al", "Al", "Al", "Al", "Al", "As", "As", "As", "As", "As", "Ga", "As", "Ga", "As", "Ga", "As", "Ga", "As", "Ga", "As", "Al", "Al", "Al", "Al", "Al", "As", "As", "As", "As", "As", "Ga", "As", "Ga", "As", "Ga", "As", "Ga", "As", "Ga", "As", "Al", "Al", "Al", "Al", "Al", "As", "As", "As", "As", "As", "Ga", "As", "Ga", "As", "Ga", "As", "Ga", "As", "Ga", "As", "Al", "Al", "Al", "Al", "Al", "As", "As", "As", "As", "As", "Ga", "As", "Ga", "As", "Ga", "As", "Ga", "As", "Ga", "As", "As", "As", "As", "As", "As", "Al", "Al", "Al", "Al", "Al", "Ga", "Ga", "Ga", "Ga", "As", "As", "As", "Ga", "As", "As", "As", "Al", "As", "As", "Al", "Al", "Ga", "Al", "Zr", "Ga", "Al", "Zr", "Ga", "As", "Ga", "Zr", "As", "Ga", "Zr", "Zr", "Zr", "Zr", "Zr", "Zr", "Ga", "Zr", "As", "Zr", "As", "Zr", "As", "As", "As", "Zr", "Zr", "Zr", "Zr", "Zr", "Zr", "Zr", "Zr", "Zr", "Zr", "Zr", "Zr", "Zr", "Zr", "Zr", "Zr", "Zr", "Zr", "Zr", "Zr", "Zr", "Zr", "Zr", "Zr", "Zr", "Zr", "Zr", "Zr", "Zr", "Zr", "Zr", "Zr", "Zr", "Zr", "Zr", "Zr", "Zr", "Zr", "Zr", "Zr", "Zr", "Zr", "Zr", "Zr", "Zr", "Zr", "Zr", "Zr"], "cartesian_positions_angstrom": [[-5.446, 2.011, -17.913], [-8.662, -2.739, -17.964], [-2.862, 0.226, -17.76], [-9.348, -5.732, -17.848], [-3.424, -6.759, -17.468], [-4.01, -9.766, -17.82], [-8.85, 0.658, -17.666], [-6.025, -4.438, -17.718], [-7.963, 3.968, -17.671], [-6.206, -1.156, -17.849], [-3.289, -2.733, -17.473], [-6.63, -7.811, -17.232], [-5.392, 3.832, -15.836], [-10.19, -3.554, -15.895], [-4.731, -0.272, -15.737], [-1.579, 1.196, -15.579], [-9.103, 2.675, -15.627], [-5.562, -5.926, -15.445], [-6.806, 1.424, -15.306], [-3.048, -4.805, -15.256], [-5.656, -2.895, -15.134], [-8.769, -1.394, -14.984], [-7.36, 5.517, -14.755], [-8.185, -5.172, -14.784], [-4.246, -8.115, -14.416], [-3.742, 2.204, -14.386], [-2.553, -1.216, -14.397], [-6.061, -0.342, -13.097], [-7.466, -3.102, -13.147], [-3.736, -3.459, -13.085], [-2.652, -6.26, -13.042], [-8.9, 1.65, -12.89], [-10.111, -3.798, -12.964], [-5.678, -5.452, -12.696], [-6.138, 2.651, -12.469], [-8.182, -6.934, -12.395], [-8.214, 4.361, -12.318], [-6.267, -8.65, -12.037], [-8.488, -1.076, -11.976], [-3.553, 0.328, -12.521], [-5.42, -2.58, -11.522], [-4.131, -7.514, -11.564], [-2.691, -1.849, -11.463], [-10.047, -4.221, -10.331], [-5.96, 1.469, -10.158], [-8.213, -5.789, -10.099], [-8.031, 5.694, -10.134], [-6.097, -4.381, -9.972], [-1.986, -4.099, -10.134], [-1.967, 1.505, -9.896], [-3.953, -5.611, -9.933], [-7.996, 0.134, -9.863], [-3.913, 0.006, -9.931], [-10.035, -2.929, -8.149], [-6.039, -2.85, -8.009], [-6.033, 2.822, -8.05], [-5.968, -8.432, -7.95], [-1.978, -2.806, -8.014], [-8.014, 4.275, -8.098], [-8.032, -7.118, -8.048], [-8.047, -1.459, -8.028], [-4.035, -1.462, -7.973], [-3.942, -7.088, -7.986], [-8.029, -5.667, -6.022], [-6.022, 1.422, -6.022], [-8.029, 0.0, -6.022], [-10.037, -4.245, -6.022], [-4.015, -5.667, -6.022], [-6.022, -9.911, -6.022], [-4.015, 0.0, -6.022], [-6.022, -4.245, -6.022], [0.0, 0.0, -6.022], [-2.007, -4.245, -6.022], [-6.022, 2.833, -4.015], [-10.037, -2.833, -4.015], [-6.022, -8.5, -4.015], [-6.022, -2.833, -4.015], [-2.007, -2.833, -4.015], [-8.029, -7.089, -4.015], [-8.029, -1.422, -4.015], [-4.015, -7.089, -4.015], [-4.015, -1.422, -4.015], [-8.029, 4.245, -4.015], [-8.029, -5.667, -2.007], [-6.022, 1.422, -2.007], [-8.029, 0.0, -2.007], [-10.037, -4.245, -2.007], [-4.015, -5.667, -2.007], [-6.022, -9.911, -2.007], [-4.015, 0.0, -2.007], [-6.022, -4.245, -2.007], [0.0, 0.0, -2.007], [-2.007, -4.245, -2.007], [-6.022, 2.833, 0.0], [-10.037, -2.833, 0.0], [-6.022, -8.5, 0.0], [-6.022, -2.833, 0.0], [-2.007, -2.833, 0.0], [-8.029, -7.089, 0.0], [-8.029, -1.422, 0.0], [-4.015, -7.089, 0.0], [-4.015, -1.422, 0.0], [-8.029, 4.245, 0.0], [-8.029, -5.667, 2.007], [-6.022, 1.422, 2.007], [-8.029, 0.0, 2.007], [-10.037, -4.245, 2.007], [-4.015, -5.667, 2.007], [-6.022, -9.911, 2.007], [-4.015, 0.0, 2.007], [-6.022, -4.245, 2.007], [0.0, 0.0, 2.007], [-2.007, -4.245, 2.007], [-6.022, 2.833, 4.015], [-10.037, -2.833, 4.015], [-6.022, -8.5, 4.015], [-6.022, -2.833, 4.015], [-2.007, -2.833, 4.015], [-8.029, -7.089, 4.015], [-8.029, -1.422, 4.015], [-4.015, -7.089, 4.015], [-4.015, -1.422, 4.015], [-8.029, 4.245, 4.015], [-8.029, -5.667, 6.022], [-6.022, 1.422, 6.022], [-8.029, 0.0, 6.022], [-10.037, -4.245, 6.022], [-4.015, -5.667, 6.022], [-6.022, -9.911, 6.022], [-4.015, 0.0, 6.022], [-6.022, -4.245, 6.022], [0.0, 0.0, 6.022], [-2.007, -4.245, 6.022], [-8.06, -1.485, 7.947], [-3.981, -1.479, 7.979], [-8.067, -7.106, 7.997], [-4.034, -7.048, 8.031], [-7.991, 4.298, 8.098], [-1.925, -2.825, 8.024], [-6.017, -8.496, 8.033], [-10.091, -2.833, 8.046], [-6.071, 2.792, 8.079], [-6.032, -2.844, 8.068], [-8.088, -5.417, 9.777], [-4.019, 0.009, 9.896], [-3.968, -5.461, 9.912], [-8.17, -0.343, 10.089], [-1.946, 1.361, 10.032], [-6.16, 1.165, 10.005], [-1.859, -4.181, 10.056], [-7.894, 5.556, 10.272], [-10.085, -4.022, 10.241], [-6.037, -4.11, 10.217], [-8.178, -7.087, 11.586], [-6.001, -8.224, 11.729], [-3.968, -6.804, 11.957], [-3.913, -1.502, 11.856], [-8.679, -2.053, 11.898], [-1.536, -2.73, 12.074], [-6.166, 1.855, 12.327], [-7.043, 4.525, 12.578], [-6.166, -5.126, 12.886], [-8.89, -5.357, 13.224], [-5.801, -2.185, 13.398], [-11.083, -3.501, 13.164], [-4.135, 0.51, 13.429], [-7.832, -0.264, 13.792], [-1.025, -0.081, 13.722], [-4.305, 3.239, 14.073], [-5.711, -8.957, 14.017], [-3.672, -5.589, 14.156], [-8.214, -3.109, 14.482], [-3.088, -1.819, 14.42], [-8.075, 2.422, 14.462], [-5.871, -0.361, 15.748], [-10.376, -6.025, 15.445], [-5.204, -3.846, 15.85], [-7.467, -5.713, 15.717], [-9.639, -0.68, 15.938], [-10.702, -3.299, 15.995], [-3.068, 1.079, 16.055], [-2.25, -3.703, 16.119], [-5.13, -7.391, 16.045], [-5.852, 2.395, 16.158], [-0.905, -0.922, 16.137], [-7.321, -2.192, 16.83], [-8.763, -4.098, 17.916], [-8.012, 2.637, 17.896], [-8.656, -7.263, 17.942], [-11.835, -5.125, 18.14], [-2.811, -1.294, 18.086], [-3.035, -4.585, 18.498], [-5.92, -5.7, 18.476], [-5.135, 0.926, 18.533], [-3.162, -7.637, 18.522], [-5.546, -2.57, 18.762], [-8.314, -0.547, 18.732], [-6.251, -9.008, 18.672], [-7.86, -5.66, 20.754], [-10.512, -3.826, 20.807], [-6.81, 4.267, 20.545], [-7.102, 1.042, 20.931], [-7.57, -2.448, 20.974], [-5.091, -7.558, 21.077], [-1.523, 0.398, 20.878], [-1.794, -2.832, 20.734], [-10.208, -0.454, 21.151], [-4.133, 2.456, 21.015], [-4.465, -0.906, 21.029], [-4.81, -4.268, 21.154], [-8.999, -7.198, 23.331], [-11.635, -5.314, 23.355], [-7.931, 2.765, 23.26], [-8.248, -0.554, 23.503], [-8.571, -3.936, 23.384], [-6.224, -9.081, 23.619], [-2.536, -1.069, 23.472], [-2.913, -4.312, 23.535], [-3.185, -7.704, 23.565], [-5.176, 0.861, 23.548], [-5.615, -2.397, 23.596], [-5.898, -5.863, 23.493], [-7.775, -5.807, 25.868], [-10.482, -3.868, 25.994], [-6.896, 4.226, 25.843], [-7.126, 0.965, 25.95], [-7.683, -2.354, 25.995], [-4.964, -7.588, 26.261], [-1.511, 0.544, 26.208], [-1.796, -2.932, 26.002], [-10.229, -0.381, 26.181], [-4.108, 2.339, 26.255], [-4.332, -0.906, 26.168], [-4.961, -4.229, 26.11]]}, "structure_relaxed_in_r2scan": {"lattice_angstrom": [[-8.029, 5.667, 0.0], [-4.015, -11.333, 0.0], [-0.772, -3.05, 46.299]], "species": ["Zr", "Zr", "Zr", "Zr", "Zr", "Zr", "Zr", "Zr", "Zr", "Zr", "Zr", "Zr", "As", "As", "Ga", "As", "As", "As", "Zr", "Zr", "Zr", "Zr", "Zr", "Zr", "Zr", "Zr", "Zr", "Zr", "Ga", "Ga", "Ga", "Zr", "Al", "Zr", "Al", "As", "As", "Al", "As", "As", "Al", "As", "Al", "As", "As", "Ga", "Ga", "As", "As", "As", "Ga", "Ga", "Ga", "Al", "Al", "Al", "Al", "Al", "As", "As", "As", "As", "As", "Ga", "As", "Ga", "As", "Ga", "As", "Ga", "As", "Ga", "As", "Al", "Al", "Al", "Al", "Al", "As", "As", "As", "As", "As", "Ga", "As", "Ga", "As", "Ga", "As", "Ga", "As", "Ga", "As", "Al", "Al", "Al", "Al", "Al", "As", "As", "As", "As", "As", "Ga", "As", "Ga", "As", "Ga", "As", "Ga", "As", "Ga", "As", "Al", "Al", "Al", "Al", "Al", "As", "As", "As", "As", "As", "Ga", "As", "Ga", "As", "Ga", "As", "Ga", "As", "Ga", "As", "As", "As", "As", "As", "As", "Al", "Al", "Al", "Al", "Al", "Ga", "Ga", "Ga", "Ga", "As", "As", "As", "Ga", "As", "As", "As", "Al", "As", "As", "Al", "Al", "Ga", "Al", "Zr", "Ga", "Al", "Zr", "Ga", "As", "Ga", "Zr", "As", "Ga", "Zr", "Zr", "Zr", "Zr", "Zr", "Zr", "Ga", "Zr", "As", "Zr", "As", "Zr", "As", "As", "As", "Zr", "Zr", "Zr", "Zr", "Zr", "Zr", "Zr", "Zr", "Zr", "Zr", "Zr", "Zr", "Zr", "Zr", "Zr", "Zr", "Zr", "Zr", "Zr", "Zr", "Zr", "Zr", "Zr", "Zr", "Zr", "Zr", "Zr", "Zr", "Zr", "Zr", "Zr", "Zr", "Zr", "Zr", "Zr", "Zr", "Zr", "Zr", "Zr", "Zr", "Zr", "Zr", "Zr", "Zr", "Zr", "Zr", "Zr", "Zr"], "cartesian_positions_angstrom": [[-5.567, 2.071, -17.979], [-8.813, -2.607, -17.963], [-2.982, 0.297, -17.829], [-9.448, -5.709, -17.88], [-3.59, -6.61, -17.591], [-4.018, -9.656, -17.837], [-8.89, 0.726, -17.759], [-6.155, -4.361, -17.737], [-8.094, 4.054, -17.761], [-6.243, -1.124, -17.906], [-3.403, -2.734, -17.56], [-6.698, -7.766, -17.26], [-5.399, 3.879, -15.839], [-10.185, -3.597, -15.864], [-4.807, -0.263, -15.735], [-1.623, 1.183, -15.674], [-9.194, 2.685, -15.733], [-5.6, -5.898, -15.488], [-6.851, 1.522, -15.347], [-3.096, -4.799, -15.286], [-5.688, -2.896, -15.089], [-8.754, -1.406, -15.008], [-7.398, 5.554, -14.742], [-8.188, -5.186, -14.742], [-4.316, -8.132, -14.502], [-3.771, 2.17, -14.413], [-2.621, -1.242, -14.423], [-6.126, -0.296, -13.157], [-7.563, -3.096, -13.1], [-3.763, -3.454, -13.096], [-2.705, -6.298, -13.118], [-8.991, 1.652, -12.995], [-10.177, -3.847, -12.951], [-5.658, -5.416, -12.703], [-6.168, 2.674, -12.472], [-8.15, -6.985, -12.392], [-8.225, 4.364, -12.352], [-6.243, -8.708, -12.079], [-8.543, -0.965, -12.024], [-3.584, 0.305, -12.541], [-5.46, -2.524, -11.551], [-4.165, -7.472, -11.577], [-2.672, -1.88, -11.461], [-10.061, -4.23, -10.324], [-5.963, 1.467, -10.139], [-8.205, -5.795, -10.12], [-8.048, 5.683, -10.124], [-6.103, -4.364, -9.996], [-1.983, -4.102, -10.099], [-2.0, 1.473, -9.903], [-3.963, -5.587, -9.904], [-8.001, 0.148, -9.856], [-3.949, -0.07, -9.985], [-10.035, -2.924, -8.149], [-6.032, -2.852, -8.018], [-6.027, 2.821, -8.057], [-5.977, -8.437, -7.973], [-1.991, -2.798, -8.005], [-8.016, 4.271, -8.077], [-8.035, -7.104, -8.043], [-8.042, -1.464, -8.027], [-4.042, -1.449, -7.955], [-3.948, -7.087, -7.979], [-8.029, -5.667, -6.022], [-6.022, 1.422, -6.022], [-8.029, 0.0, -6.022], [-10.037, -4.245, -6.022], [-4.015, -5.667, -6.022], [-6.022, -9.911, -6.022], [-4.015, 0.0, -6.022], [-6.022, -4.245, -6.022], [0.0, 0.0, -6.022], [-2.007, -4.245, -6.022], [-6.022, 2.833, -4.015], [-10.037, -2.833, -4.015], [-6.022, -8.5, -4.015], [-6.022, -2.833, -4.015], [-2.007, -2.833, -4.015], [-8.029, -7.089, -4.015], [-8.029, -1.422, -4.015], [-4.015, -7.089, -4.015], [-4.015, -1.422, -4.015], [-8.029, 4.245, -4.015], [-8.029, -5.667, -2.007], [-6.022, 1.422, -2.007], [-8.029, 0.0, -2.007], [-10.037, -4.245, -2.007], [-4.015, -5.667, -2.007], [-6.022, -9.911, -2.007], [-4.015, 0.0, -2.007], [-6.022, -4.245, -2.007], [0.0, 0.0, -2.007], [-2.007, -4.245, -2.007], [-6.022, 2.833, 0.0], [-10.037, -2.833, 0.0], [-6.022, -8.5, 0.0], [-6.022, -2.833, 0.0], [-2.007, -2.833, 0.0], [-8.029, -7.089, 0.0], [-8.029, -1.422, 0.0], [-4.015, -7.089, 0.0], [-4.015, -1.422, 0.0], [-8.029, 4.245, 0.0], [-8.029, -5.667, 2.007], [-6.022, 1.422, 2.007], [-8.029, 0.0, 2.007], [-10.037, -4.245, 2.007], [-4.015, -5.667, 2.007], [-6.022, -9.911, 2.007], [-4.015, 0.0, 2.007], [-6.022, -4.245, 2.007], [0.0, 0.0, 2.007], [-2.007, -4.245, 2.007], [-6.022, 2.833, 4.015], [-10.037, -2.833, 4.015], [-6.022, -8.5, 4.015], [-6.022, -2.833, 4.015], [-2.007, -2.833, 4.015], [-8.029, -7.089, 4.015], [-8.029, -1.422, 4.015], [-4.015, -7.089, 4.015], [-4.015, -1.422, 4.015], [-8.029, 4.245, 4.015], [-8.029, -5.667, 6.022], [-6.022, 1.422, 6.022], [-8.029, 0.0, 6.022], [-10.037, -4.245, 6.022], [-4.015, -5.667, 6.022], [-6.022, -9.911, 6.022], [-4.015, 0.0, 6.022], [-6.022, -4.245, 6.022], [0.0, 0.0, 6.022], [-2.007, -4.245, 6.022], [-8.04, -1.471, 7.935], [-3.98, -1.465, 7.984], [-8.054, -7.118, 7.993], [-4.03, -7.07, 8.0], [-7.994, 4.32, 8.112], [-1.927, -2.817, 8.039], [-6.008, -8.513, 8.044], [-10.065, -2.815, 8.025], [-6.08, 2.803, 8.081], [-6.024, -2.84, 8.062], [-8.062, -5.415, 9.764], [-4.009, 0.036, 9.906], [-4.006, -5.534, 9.906], [-8.119, -0.381, 10.123], [-1.926, 1.374, 10.061], [-6.152, 1.195, 10.006], [-1.894, -4.278, 10.012], [-7.832, 5.586, 10.312], [-10.034, -3.977, 10.187], [-6.011, -4.117, 10.196], [-8.204, -7.054, 11.613], [-6.048, -8.243, 11.801], [-4.032, -6.797, 11.997], [-3.981, -1.505, 11.844], [-8.613, -2.203, 11.856], [-1.829, -3.098, 12.159], [-6.233, 1.875, 12.341], [-7.124, 4.484, 12.6], [-6.268, -5.106, 12.896], [-8.987, -5.378, 13.275], [-5.848, -2.156, 13.363], [-11.126, -3.507, 13.167], [-4.116, 0.505, 13.405], [-7.832, -0.29, 13.823], [-1.042, -0.09, 13.806], [-4.316, 3.229, 14.083], [-5.729, -8.987, 14.09], [-3.679, -5.388, 14.085], [-8.249, -3.091, 14.472], [-3.097, -1.889, 14.427], [-8.078, 2.392, 14.479], [-5.819, -0.4, 15.758], [-10.432, -6.084, 15.49], [-5.227, -3.857, 15.877], [-7.509, -5.71, 15.676], [-9.682, -0.674, 15.975], [-10.722, -3.313, 15.968], [-3.108, 1.011, 16.056], [-2.263, -3.7, 16.187], [-5.128, -7.291, 16.029], [-5.84, 2.362, 16.181], [-0.94, -0.946, 16.19], [-7.353, -2.205, 16.816], [-8.802, -4.112, 17.928], [-8.012, 2.587, 17.878], [-8.684, -7.26, 17.972], [-11.829, -5.197, 18.187], [-2.878, -1.378, 18.06], [-3.037, -4.652, 18.543], [-5.905, -5.742, 18.542], [-5.105, 0.91, 18.526], [-3.185, -7.694, 18.542], [-5.615, -2.638, 18.771], [-8.364, -0.622, 18.753], [-6.27, -9.024, 18.646], [-7.912, -5.687, 20.751], [-10.561, -3.912, 20.801], [-6.827, 4.203, 20.587], [-7.16, 1.002, 20.901], [-7.65, -2.529, 20.962], [-5.138, -7.602, 21.067], [-1.56, 0.363, 20.868], [-1.782, -2.841, 20.727], [-10.275, -0.473, 21.165], [-4.15, 2.472, 20.985], [-4.491, -0.927, 20.981], [-4.807, -4.252, 21.165], [-9.021, -7.227, 23.355], [-11.681, -5.362, 23.374], [-7.95, 2.757, 23.268], [-8.294, -0.605, 23.492], [-8.617, -3.953, 23.396], [-6.261, -9.09, 23.607], [-2.589, -1.093, 23.446], [-2.918, -4.335, 23.547], [-3.24, -7.742, 23.536], [-5.205, 0.875, 23.498], [-5.655, -2.383, 23.56], [-5.91, -5.871, 23.49], [-7.806, -5.781, 25.856], [-10.512, -3.83, 25.981], [-6.885, 4.243, 25.848], [-7.176, 0.945, 25.878], [-7.685, -2.392, 25.97], [-5.008, -7.528, 26.162], [-1.55, 0.55, 26.17], [-1.783, -2.868, 25.991], [-10.246, -0.38, 26.11], [-4.118, 2.349, 26.189], [-4.376, -0.891, 26.099], [-4.965, -4.183, 26.033]]}}], "notes_on_the_results": {"notes": ["in cell 1 the two interfaces together are rich in the semiconductor's anions, as the search could choose among a face's endings and add atoms; a real contact with fewer to draw on could have another barrier", "in all of its cells the two crystals have mixed, so the interface isn't abrupt: the barrier there is that of the mixed layer found, and not of the contact's own crystal and face, and the interface energy includes the heat of that reaction, as far as this thin cell and short search let it go", "the search could add or remove atoms at the chemical potentials given, as if from a reservoir, and the interface energy includes what that gained; had the two crystals been their only source, with pure elements left over or the alloy's proportions shifted, the same cells would give −0.88 J/m², or less if those elements reacted in turn"]}, "run_times": ["structure search with the learned potential PET-MAD, 3 runs (178 to 234 atoms): 523 to 604 s each on 16 vCPUs (Intel Xeon).", "r²SCAN relaxation in our DFT code (178 atoms): 616 s on 16 vCPUs (Intel Xeon).", "r²SCAN single point in our DFT code (178 atoms): 640 s on 60 vCPUs (Intel Xeon).", "r²SCAN relaxation in our DFT code, 2 runs (182 to 234 atoms): 182 to 570 s each on 60 vCPUs (Intel Xeon).", "r²SCAN single point in our DFT code, 2 runs (182 to 234 atoms): 209 to 378 s each on 60 vCPUs (Intel Xeon)."]}